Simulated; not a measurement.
{"formula": "FeGa2S4", "space_group": "I-42m", "property": "effective masses", "method": {"name": "r²SCAN without spin–orbit coupling or phonons, as the bare bands' conductivity masses, averaged over each edge's carriers at 300 K", "program": "The DFT code and BoltzTraP2 26.3.1", "known_error": "We have no test on magnets or on bands as narrow as its holes', whose masses depend strongly on the functional, and whose real carriers often hop as small polarons."}, "notes": ["A carrier's mass is the harmonic mean over directions.", "The distance to the next band is the least at one k-point, among the states within 0.1 eV of the edge.", "The masses are averaged over magnetic domains.", "The moments are held in their order, which a real crystal may have lost at 300 K. Another order, even of nearly the same energy, can halve or double a heavy mass.", "The remaining notes are on the crystal's structure and ground state.", "r²SCAN can choose the wrong magnetic order, or give one to a crystal that really has none."], "caution": "Some of these results are doubtful; see the notes after them.", "values": {"electron_mass_mₑ": 1.2, "electron_masses_by_direction_mₑ": {"in the ab plane": 1.5, "along c": 0.85}, "electron_density_of_states_mass_mₑ": 0.99, "effective_density_of_conduction_states_at_300_K_per_cm3": 2.5e+19, "distance_to_the_next_conduction_band_of_its_spin_eV": 0.55, "hole_mass_mₑ": 8.0, "hole_masses_by_direction_mₑ": {"in the ab plane": 9.1, "along c": 6.4}, "hole_density_of_states_mass_mₑ": 13, "effective_density_of_valence_states_at_300_K_per_cm3": 1.2e+21, "distance_to_the_next_valence_band_of_its_spin_eV": 0.79}, "structure": {"cell": {"a": 5.178, "c": 10.967}, "sites": [["Fe", "2a", 0, 0, 0], ["Ga", "4d", 0, 0.5, 0.25], ["S", "8i", 0.2437, 0.2437, 0.3759]], "relaxed_in": "r²SCAN", "starting_structure": "a calculated one from the Alexandria database"}, "ground_state": {"method": "r²SCAN", "program": "dft", "energy_above_hull_meV_per_atom": 0, "magnetic_order": "antiferromagnetic"}, "notes_on_the_results": {"notes": ["The gap of these bands, 0.82 eV, is well under HSE06's, 2.73, but HSE06 can overstate the gaps of such compounds, so either may be the nearer.", "The magnetic cell is twice as large as the crystal's primitive cell. That folds the bands, so the next band can be the same one, brought from another wavevector.", "The remaining notes are on the crystal's structure and ground state.", "Without a U, the gap in r²SCAN of a compound with moments on an open d shell can be several times too narrow."]}, "run_times": {"this_property": ["r²SCAN single point with band energies, 6 runs (14 atoms, 128 k-points, spin-polarised): from 19 s (bands at 1 k-point) to 1.7 min (bands at 320 k-points) on 16 vCPUs (AMD EPYC), summing to 5.1 min.", "BoltzTraP2, band interpolation and Boltzmann transport (14 atoms, 6 bands, 386 irreducible k-points): 5 s on 4 vCPUs (AMD EPYC).", "Together these used 81 vCPU-minutes."]}}